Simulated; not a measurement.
{"step": "Al(iPr-amd)Cl2* → AlCl2* + iPr-amd*", "abbreviations": {"iPr-amd": "N,N'-diisopropylacetamidinate, C8H17N2"}, "face": "CoAl(110)", "about": "Part of a network of reactions for the thermal atomic layer deposition of CoAl on itself. The slab was cut from the crystal at rev-vdW-DF2's lattice (a = 2.839 Å), and is 6.2 Å thick, with its lowest 50% of atoms held and Al and Co outermost. It's the face that NiAl and RhAl have lowest in rev-vdW-DF2, and its surface energy is 5% above that of CoAl's own lowest, (210), at the middle of the film's range of chemical potentials. In rev-vdW-DF2's tests of this slab with Cl, CO and an adatom, a finer k-mesh than the energies' moved an energy of adsorption by up to 0.02 eV (0.8%), a wider cell (where the site was the same) by 0.006 eV (0.3%), and more held layers by 0.04 eV (1.9%), where the percentages are of those energies' mean size. The clean slab has no moment in rev-vdW-DF2, but r²SCAN+rVV10 has a magnetic state that is 41 meV an atom lower, which isn't used.", "method": "Plane-wave PAW DFT in our DFT code. rev-vdW-DF2 made the structures and vibrations, from starts that learned potentials proposed, and r²SCAN+rVV10, optB88-vdW and RPBE are single points on those structures. optB88-vdW is close kin to rev-vdW-DF2, so their agreement shows little, and RPBE has no dispersion, so it binds large fragments too weakly. A star marks what is adsorbed. Each fragment is alone in its cell on a clean face, where a film that grows is crowded and rough. Energies are electronic, with no zero-point energy unless they say so. The slab is Al56Co56, with its lowest 56 atoms held, in a cell of 1.60 nm² by 25 Å, with a dipole correction. Its k-mesh is 2×2 shifted for structures and 2×2 shifted for energies, which are extrapolated from a Gaussian smearing of 0.2 eV. Each energy had a search for lower electronic states. rev-vdW-DF2's also tested for a magnet, and the other methods have spin only where it found one. Wavenumbers are with the slab held still, so by the reduced mass the stretch of a bond to one of its atoms is too low, by up to about half where that atom is much the lighter. Reactants and products are each at their lowest found, and apart, from runs that aren't among those timed here. Free molecules and solids were relaxed in rev-vdW-DF2 too, in cells and meshes of their own, and each method has one cutoff for them and the slab. Atoms count as bonded within 1.22 times the sum of their covalent radii plus 0.1 Å, and hollows of different stacking aren't told apart.", "search": "The learned potential PET-MAD began 32 scans, and refined the lowest, which it also tried at 24 other places. Another learned potential climbed from 32 copies of the lowest tops. DFT tried 2 of the lowest paths, and a lower one may exist. Moves between sites and conformers are taken to be faster than the step. One calculator jumped between all these structures, which is the likely cause of any warning on its trajectory's energy.", "known_errors": ["Against 15 barriers of small molecules on Ru, Rh, Ir and NiAl, derived from measurements (three are those of functionals that match molecular beams, one of them RPBE), the mean absolute error was 0.41 eV (46% of the mean size) in rev-vdW-DF2, 0.50 (55%) in r²SCAN+rVV10, 0.35 (39%) in optB88-vdW and 0.16 (18%) in RPBE. On average rev-vdW-DF2 put the 7 from the gas 0.56 eV (77%) too low, the 5 splittings on the surface 0.29 eV (31%) too low and the 3 recombinations 0.28 eV (22%) too high. In rev-vdW-DF2, 29 differences between them of over 0.2 eV (0.87 on average) were 58% off, and 86% had the right sign. So rev-vdW-DF2 missed our pass mark (0.2 eV and 25%, with differences under 50% off and 85% right in sign). RPBE met it. Trends between faces are barely tested. No measured case had a halogen, a precursor or a large ligand, or was on Mo or a silicide.", "In all 26 whole reactions that were checked against tabulated enthalpies (of metal halides, carbonyls and RuO₄), all four methods put the way from the gaseous precursor to the film too far uphill, by a mean 1.6 to 1.9 eV a molecule (47% to 57% of the mean size). Their spread doesn't show this error, and how it's shared among the steps is unknown.", "A random 162 steps were searched again on PET-MAD alone, about three times as hard and from another seed. In rev-vdW-DF2 its top was over 0.1 eV lower (about 14% of a typical barrier) in 24, and that much higher in 11. Only 10 of the lower ones were converged saddles that lead to the products, and those were at most 0.5 eV lower.", "As a test of the program alone, VASP made r²SCAN+rVV10 single points on the same structures for 1099 steps of smaller fragments without spin. Its barriers differed from our DFT code's by a mean 0.004 eV (0.6% of their mean size), and by at most 0.03."], "outcome": "The top is a saddle that was converged on DFT's forces, with a negative curvature along its mode. DFT relaxations from its two sides gave the structures before and after it. Those could stop at 0.05 eV/Å, so either may be a shelf and no true minimum.", "top_above_the_reactants_eV": {"rev-vdW-DF2": 0.1, "r²SCAN+rVV10": 0.19, "optB88-vdW": 0.07, "RPBE": 0.03, "range": "0.16 eV, of values near zero (0.12 eV without RPBE)"}, "top_above_the_free_molecule_eV": {"rev-vdW-DF2": -1.52, "r²SCAN+rVV10": -1.76, "optB88-vdW": -1.53, "RPBE": 1.06, "range": "2.82 eV, 192% of their mean size (0.24 eV without RPBE)", "signs": "differ, but only by RPBE's"}, "reaction_energy_eV": {"rev-vdW-DF2": -0.1, "r²SCAN+rVV10": -0.11, "optB88-vdW": -0.02, "RPBE": -0.14, "range": "0.12 eV, of values near zero (0.09 eV without RPBE)", "signs": "too near zero to tell"}, "rates": {"about": "By transition-state theory, at kT/h over the highest in free energy of the top and the two sides, with no tunnelling, diffusion or count of equivalent paths. Where two fragments meet, a constant is per site, and is to be multiplied by both coverages. The adsorbate's atoms vibrate harmonically on a rigid slab, with imaginary modes and those under 50 cm⁻¹ raised to that, which understates the entropy of what is loosely bound.", "°C": [200, 300, 400], "forward": {"rev-vdW-DF2_zero_point_change_to_the_top_eV": -0.02, "rev-vdW-DF2_prefactor_over_the_top_at_300_°C_per_s": "5.1e+12", "log10_rate_constant_per_s": {"rev-vdW-DF2": [11.8, 12.0, 12.1], "r²SCAN+rVV10": [10.8, 11.2, 11.4], "optB88-vdW": [12.1, 12.2, 12.3], "RPBE": [12.6, 12.6, 12.6], "range": [1.8, 1.4, 1.2], "range_without_RPBE": [1.3, 1.0, 0.9]}}, "backward": {"rev-vdW-DF2_zero_point_change_to_the_top_eV": -0.01, "rev-vdW-DF2_prefactor_over_the_top_at_300_°C_per_s": "7.4e+12", "log10_rate_constant_per_s": {"rev-vdW-DF2": [10.9, 11.3, 11.5], "r²SCAN+rVV10": [9.7, 10.3, 10.7], "optB88-vdW": [11.9, 12.1, 12.3], "RPBE": [11.2, 11.5, 11.7], "range": [2.2, 1.8, 1.6], "range_without_RPBE": [2.2, 1.8, 1.6]}}, "from_the_gas": {"about": "Of an ideal gas that is trapped at every collision, and then either leaves or takes this step, on 15 sites a nm².", "collisions_per_site_and_s_at_10_Pa": [5200.0, 4700.0, 4400.0], "log10_chance_per_collision": {"rev-vdW-DF2": [0.0, 0.0, 0.0], "r²SCAN+rVV10": [0.0, 0.0, 0.0], "optB88-vdW": [0.0, 0.0, 0.0], "RPBE": [-18.9, -16.9, -15.5], "range": [18.9, 16.9, 15.5], "range_without_RPBE": [0.0, 0.0, 0.0]}}}, "in_rev-vdW-DF2": {"apart": {"Al(iPr-amd)Cl2*": "Al to 2 Al and 2 Co; N to 1 Al; N to 1 Co; H to 1 Co; Cl to 1 Co", "AlCl2*": "Al to 2 Al and 1 Co; Cl to 1 Co", "iPr-amd*": "C to 1 Co; N to 1 Al and 1 Co (×2)"}, "along_the_path": {"before": {"eV_against_the_top_on_the_structures_mesh": -0.08, "parting_Al1–N7_Å": 2.09, "bonded": "Al to 2 Al and 1 Co; N to 1 Al; N to 1 Co; Cl to 1 Co"}, "top": {"eV_against_the_top_on_the_structures_mesh": 0.0, "parting_Al1–N7_Å": 2.54, "bonded": "Al to 3 Al and 1 Co; N to 1 Al; N to 1 Co; Cl to 1 Co"}, "after": {"eV_against_the_top_on_the_structures_mesh": -0.16, "parting_Al1–N7_Å": 3.48, "bonded": "Al to 2 Al and 1 Co; N to 1 Al; N to 1 Al and 1 Co; H to 1 Co; Cl to 1 Co"}}, "at_the_top": {"bonds_to_the_slab_Å": {"Al1–Co(s)": [2.23], "Al1–Al(s)": [3.11, 3.12, 3.13], "N7–Al(s)": [1.99], "N18–Co(s)": [2.06], "Cl29–Co(s)": [2.43]}, "own_bonds_Å": {"C2–C6": 1.51, "C6–N7": 1.36, "N7–C8": 1.5, "C8–C10": 1.53, "C8–C14": 1.53, "C6–N18": 1.34, "N18–C19": 1.5, "C19–C21": 1.52, "C19–C25": 1.53, "Al1–Cl29": 2.33, "Al1–Cl30": 2.15}, "bader_charge_e": -0.36, "bader_charges_e": {"Al1": 1.99, "C2": 0.03, "C6": 0.96, "N7": -1.37, "C8": 0.3, "C10": 0.01, "C14": 0.01, "N18": -1.12, "C19": 0.3, "C21": 0.01, "C25": 0.01, "Cl29": -0.74, "Cl30": -0.81}, "work_function_eV": {"clean": 5.01, "with_it": 4.34}, "d_band_centre_of_the_bonded_atoms_when_clean_eV": -0.72, "largest_move_of_a_slab_atom_Å": 0.21, "wavenumbers_cm-1": "104i 47 51 64 73 79 101 111 123 130 147 149 160 171 180 185 199 210 230 238 254 283 303 310 314 351 393 402 418 434 471 500 570 586 700 751 784 861 889 891 901 930 931 988 1006 1014 1095 1105 1110 1119 1142 1155 1217 1252 1258 1284 1344 1348 1354 1369 1372 1378 1401 1416 1421 1426 1428 1430 1438 1443 1448 1458 1471 2496 2544 2905 2931 2938 2939 2980 2986 2994 2998 2999 3014 3017 3021 3034 3070 3104", "structure_Å": "Al1 0.00 0.00 1.98; C2 -3.29 -0.55 4.19; H3 -2.69 0.21 4.69; H4 -3.04 -1.51 4.64; H5 -4.35 -0.34 4.39; C6 -3.00 -0.54 2.71; N7 -2.47 0.58 2.15; C8 -2.66 1.94 2.75; H9 -2.50 2.61 1.85; C10 -4.08 2.24 3.21; H11 -4.23 3.33 3.22; H12 -4.30 1.86 4.22; H13 -4.82 1.81 2.51; C14 -1.60 2.38 3.75; H15 -0.59 2.34 3.32; H16 -1.78 3.44 4.02; H17 -1.60 1.80 4.68; N18 -3.22 -1.60 1.93; C19 -3.86 -2.83 2.53; H20 -4.20 -3.39 1.61; C21 -2.87 -3.75 3.22; H22 -1.98 -3.92 2.59; H23 -3.34 -4.73 3.41; H24 -2.51 -3.35 4.18; C25 -5.16 -2.64 3.33; H26 -4.99 -2.48 4.40; H27 -5.76 -1.81 2.93; H28 -5.76 -3.56 3.22; Cl29 1.79 1.45 2.34; Cl30 0.01 -1.16 3.78; Al(s) 2.12 -1.05 -0.06; Al(s) -0.21 2.30 -0.11; Al(s) -2.46 0.64 0.15; Co(s) -0.15 -0.17 -0.24; Co(s) -2.57 -1.86 0.00; Co(s) 2.12 1.45 -0.07"}}, "notes": ["Whatever has over nine atoms other than H is in a wider cell than the rest. Each energy is taken against its own cell's clean slab.", "In RPBE the reactant lies above the free molecule at this structure, so that method's rates here mean little.", "No barrier was sought between the gas and its adsorbed state."], "doubts": ["Some of these results are doubtful; see the notes after them."], "notes_on_the_results": {"doubts": ["Al(iPr-amd)Cl2* had the program's warning on its electronic state: unconfirmed nonmagnetic state."]}, "run_times": ["a search for a fragment's poses with the learned potential PET-MAD (142 atoms): 3,068 s on 16 vCPUs (Intel Xeon).", "a search for a step's saddles with the learned potential PET-MAD (142 atoms): 2,227 s on 16 vCPUs (Intel Xeon).", "rev-vdW-DF2 search for a saddle and its ends in our DFT code, with the learned potential PET-MAD choosing the steps (142 atoms): 894 s on 16 vCPUs (AMD EPYC).", "rev-vdW-DF2 relaxation of a slab in our DFT code (112 atoms): 90 s on 16 vCPUs (AMD EPYC).", "rev-vdW-DF2 single point on a slab in our DFT code, with a search for lower electronic states, 3 runs (112 to 142 atoms): 39 to 1,665 s each on 16 vCPUs (AMD EPYC).", "r²SCAN+rVV10 single point on a slab in our DFT code, with a search for lower electronic states, 2 runs (112 to 142 atoms): 158 to 229 s each on 16 vCPUs (AMD EPYC).", "optB88-vdW single point on a slab in our DFT code, with a search for lower electronic states, 2 runs (112 to 142 atoms): 59 to 71 s each on 16 vCPUs (AMD EPYC, Intel Xeon).", "RPBE single point on a slab in our DFT code, with a search for lower electronic states, 2 runs (112 to 142 atoms): 37 to 42 s each on 16 vCPUs (AMD EPYC).", "searches for saddles and their ends with a learned potential, and not DFT (142 atoms): 35 s on one shared H100.", "rev-vdW-DF2 force constants of an adsorbate by finite differences in our DFT code, 5 runs (142 atoms): 852 to 2,093 s each on 16 vCPUs (AMD EPYC, Intel Xeon)."]}